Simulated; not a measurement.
{"formula": "NiP2O7", "space_group": "R-3", "property": "Bader charges", "method": {"name": "r²SCAN+U (U = 2.4 eV on Ni), with Bader's analysis of the density", "program": "our DFT code", "known_error": "In our tests on over 100 crystals, our DFT code's and VASP's mean charges of an element differed by 0.01 e in the median, and by about 0.3 e at most, in perchlorates, where our DFT code's match a calculation with all the electrons."}, "notes": ["Sites are numbered by element in the order of the structure's list, and are given only where an element's atoms differ by 0.05 e or more.", "A Bader charge is not an oxidation state: in a salt it's usually smaller, and in an alloy it also counts how the atoms share the space.", "Our own script averages the atoms' charges, and gives any maximum of the density on a bond between two like atoms of a non-metal or metalloid to those atoms.", "The remaining notes are on the crystal's structure and ground state.", "In a compound of low-spin Fe, Co or Ni without moments, the gap in r²SCAN+U can be too wide as well as too narrow."], "caution": "The crystal's structure or ground state is in some doubt; see the notes after the results.", "values": {"mean_charges_e": {"Ni": 1.71, "P": 3.89, "O": -1.36}, "charges_of_unlike_sites_e": {"O1": -1.58, "O2": -1.32}, "mean_basin_volumes_Å3": {"Ni": 6.5, "P": 2.8, "O": 14.0}}, "structure": {"cell": {"a": 4.679, "c": 18.351}, "sites": [["Ni", "3a", 0, 0, 0], ["P", "6c", 0, 0, 0.4143], ["O", "3b", 0, 0, 0.5], ["O", "18f", 0.0024, 0.3693, 0.2733]], "relaxed_in": "r²SCAN+U (U = 2.4 eV on Ni)", "starting_structure": "a calculated one from the Alexandria database"}, "ground_state": {"method": "r²SCAN+U", "program": "our DFT code", "energy_above_hull_meV_per_atom": 189, "magnetic_order": "none", "kind_of_order_is_decided_in_this_method": false}, "notes_on_the_results": {"notes": ["The basins leave out 5% of the cell, where the density is under 0.001 electrons per bohr³.", "The remaining notes are on the crystal's structure and ground state.", "The crystal's relaxation began in space group P-1 with 20 atoms in the primitive cell, and ended within 0.03 Å of the higher symmetry of space group R-3.", "A rougher run with a net moment of 2 μB held in the primitive cell lay 143 meV per atom lower, so a state with moments probably lies lower."]}, "run_times": {"this_property": ["Our DFT code, r²SCAN+U single point with Bader charges (20 atoms, 160 k-points): 31 s on 16 vCPUs (AMD EPYC)."]}}